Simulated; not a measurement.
{"material": "amorphous Mg₀.₆Hf₀.₄O₁.₄ on SiGe", "family": "amorphous insulators on silicon, germanium and other cubic channels", "design": {"channel": "SiGe", "host": "Mg", "guest": "Hf", "share": 0.4, "nitrogen": 0}, "what": "one cell of amorphous Mg₀.₆Hf₀.₄O₁.₄", "formula": "Hf19Mg28O66", "method": "Quenched from the melt with the learned potential PET-MAD, which also gave the vibrations, and relaxed with its cell in r²SCAN (our DFT code). The gap with vibrations is from one snapshot, so its difference from the gap at rest is noisy. A gap is at Γ. It passes over one filled level for every 20 anions, and up to as many empty ones that are spread over fewer than ten atoms. The optical permittivity is from r²SCAN in VASP.", "check_against_measurements": {"summary": "This method failed its check, against internal photoemission from one group on 12 channels and photoemission from seven groups on silicon. Between channels, a change in the insulator's conduction edge over the channel's valence edge was 0.68 eV off (root mean square), where 0.5 was allowed and predicting no change gives 0.70. A change of insulator was 0.69 eV off for electrons, against 0.64, and 0.87 for holes, against 0.92. Without silica, both were about twice as far off as predicting no change. Against internal photoemission, the conduction edges of insulators other than silica lay 0.5 eV too low on silicon, on average, and 0.5 eV too high on germanium. Barriers for holes were 0.7 eV too high on average, and Al₂O₃'s and HfO₂'s on silicon 0.9 to 2.3 eV too high. Nine of the alloy channels weren't compared, SiGe among them. The channel's gap, which the barrier for electrons subtracts, is unchecked, as are the density, the permittivity and the bonds.", "properties": {}}, "caveats": ["By our own rule, a cell is partly crystallised if its cations' strongest Bragg peak is over half a perfect crystal's. Glassy ones have 0.15 to 0.4 of it, and some lie between.", "The hybrid's gaps of these glasses can miss those of real films by about 2 eV either way. Silica's is 9.9 eV against a measured 8.9 (Afanas'ev and Stesmans, 2000)."], "quench_ps": 14.1, "partly_crystallised": false, "density_g_cm3": 6.119, "optical_permittivity_zz": 3.487, "gap_ev": {"r2scan": 4.4, "hse06": 5.398, "dielectric_dependent_pbe0": 6.481, "dielectric_dependent_pbe0_with_vibrations": 6.328}, "cations": {"Hf": {"anions_around": 6.105, "median_bond_angstrom": 2.09}, "Mg": {"anions_around": 4.929, "median_bond_angstrom": 2.046}}, "largest_force_left_ev_angstrom": 0.015, "structure_from_learned_potential": {"lattice_angstrom": [[11.175, 0.0, 0.0], [0.0, 11.175, 0.0], [0.0, 0.0, 11.175]], "sites_fractional": [["Mg", 0.9588, 0.6227, 0.3652], ["Hf", 0.9784, 0.2379, 0.8174], ["Mg", 0.6929, 0.2882, 0.0689], ["O", 0.983, 0.7269, 0.0812], ["O", 0.7564, 0.6887, 0.1516], ["O", 0.1787, 0.2777, 0.4478], ["Mg", 0.7864, 0.4213, 0.3092], ["Mg", 0.6183, 0.5867, 0.1852], ["O", 0.0985, 0.746, 0.4105], ["Hf", 0.8753, 0.5851, 0.0596], ["O", 0.8777, 0.9823, 0.4652], ["O", 0.3044, 0.5901, 0.2324], ["Mg", 0.1294, 0.1741, 0.5829], ["Mg", 0.7281, 0.5036, 0.8046], ["Mg", 0.7031, 0.258, 0.8229], ["O", 0.9383, 0.9006, 0.8127], ["O", 0.2494, 0.9176, 0.885], ["O", 0.4334, 0.7405, 0.6591], ["O", 0.2583, 0.5995, 0.7286], ["O", 0.5921, 0.9835, 0.7696], ["O", 0.0014, 0.9473, 0.0454], ["O", 0.2073, 0.8385, 0.6547], ["Mg", 0.6454, 0.0261, 0.1007], ["O", 0.4942, 0.2907, 0.0923], ["O", 0.8155, 0.6241, 0.8999], ["O", 0.7024, 0.931, 0.2511], ["O", 0.3658, 0.3676, 0.3391], ["O", 0.9122, 0.0314, 0.2386], ["Mg", 0.2501, 0.7174, 0.3331], ["Hf", 0.4238, 0.5459, 0.6564], ["O", 0.4796, 0.9336, 0.5399], ["O", 0.2943, 0.8218, 0.1268], ["O", 0.5649, 0.2171, 0.7245], ["Mg", 0.2358, 0.2565, 0.2815], ["Hf", 0.7713, 0.0752, 0.3444], ["O", 0.5331, 0.6941, 0.3043], ["O", 0.3368, 0.8587, 0.3872], ["Mg", 0.0107, 0.3172, 0.388], ["Mg", 0.7972, 0.8637, 0.5628], ["Mg", 0.2942, 0.959, 0.5402], ["Hf", 0.3402, 0.6455, 0.0738], ["Hf", 0.1291, 0.6799, 0.585], ["Mg", 0.3562, 0.257, 0.487], ["O", 0.7817, 0.5872, 0.386], ["O", 0.5158, 0.5693, 0.4987], ["O", 0.1368, 0.9907, 0.2645], ["O", 0.5035, 0.5691, 0.0573], ["Hf", 0.5386, 0.0878, 0.5979], ["O", 0.7431, 0.8246, 0.7312], ["O", 0.3672, 0.143, 0.2459], ["Mg", 0.229, 0.0909, 0.8735], ["Hf", 0.7681, 0.9809, 0.8396], ["O", 0.9789, 0.218, 0.9941], ["O", 0.5155, 0.1967, 0.4466], ["O", 0.2934, 0.4817, 0.9913], ["Hf", 0.1494, 0.5183, 0.8817], ["Hf", 0.6959, 0.5722, 0.5427], ["O", 0.0733, 0.2504, 0.2255], ["Hf", 0.4718, 0.4175, 0.9666], ["Mg", 0.3094, 0.9672, 0.2471], ["O", 0.9016, 0.7958, 0.3098], ["Hf", 0.3016, 0.7684, 0.7947], ["O", 0.705, 0.0958, 0.5276], ["O", 0.665, 0.7682, 0.4974], ["O", 0.0273, 0.4898, 0.0085], ["O", 0.2078, 0.6899, 0.9425], ["O", 0.118, 0.0081, 0.5213], ["Mg", 0.525, 0.1046, 0.8792], ["O", 0.2145, 0.1004, 0.0496], ["Mg", 0.5745, 0.7776, 0.7639], ["O", 0.0445, 0.6211, 0.76], ["Mg", 0.7161, 0.7561, 0.3223], ["Hf", 0.8672, 0.8623, 0.139], ["O", 0.5987, 0.4307, 0.2773], ["Mg", 0.2241, 0.4514, 0.4797], ["Mg", 0.9688, 0.4592, 0.6631], ["O", 0.4332, 0.4347, 0.7978], ["O", 0.6007, 0.5896, 0.715], ["Mg", 0.3867, 0.8984, 0.9982], ["O", 0.0635, 0.5226, 0.5243], ["Hf", 0.4789, 0.765, 0.4702], ["Hf", 0.0568, 0.0962, 0.1261], ["O", 0.9686, 0.7902, 0.6031], ["Hf", 0.0261, 0.9185, 0.3867], ["O", 0.3464, 0.3914, 0.594], ["Hf", 0.8967, 0.7271, 0.7683], ["O", 0.8308, 0.1336, 0.7487], ["O", 0.978, 0.2767, 0.588], ["O", 0.8386, 0.3582, 0.7626], ["O", 0.8323, 0.5867, 0.6607], ["Mg", 0.4435, 0.5272, 0.3387], ["O", 0.6467, 0.3921, 0.923], ["O", 0.0907, 0.3767, 0.7858], ["Mg", 0.0583, 0.9449, 0.6849], ["O", 0.9695, 0.4633, 0.2873], ["O", 0.6901, 0.1401, 0.9519], ["O", 0.4469, 0.7649, 0.9025], ["O", 0.6672, 0.1737, 0.2169], ["Mg", 0.9852, 0.3652, 0.1287], ["O", 0.3442, 0.1301, 0.6129], ["O", 0.7523, 0.9141, 0.0045], ["Hf", 0.8033, 0.2459, 0.577], ["O", 0.7173, 0.3944, 0.5457], ["O", 0.807, 0.4187, 0.1214], ["Hf", 0.5137, 0.2666, 0.2806], ["O", 0.8391, 0.2489, 0.3909], ["O", 0.0992, 0.1164, 0.755], ["O", 0.2908, 0.6245, 0.4887], ["Mg", 0.392, 0.278, 0.73], ["O", 0.4848, 0.0255, 0.0366], ["Mg", 0.1274, 0.8302, 0.0194], ["Mg", 0.3766, 0.1602, 0.0656], ["O", 0.3717, 0.1979, 0.8857]]}, "structure_after_r2scan": {"lattice_angstrom": [[11.351, -0.051, 0.152], [-0.051, 11.016, 0.284], [0.152, 0.284, 11.139]], "sites_fractional": [["Mg", 0.9635, 0.6211, 0.3627], ["Hf", 0.9769, 0.2394, 0.8227], ["Mg", 0.6977, 0.2856, 0.0606], ["O", 0.9851, 0.7258, 0.0881], ["O", 0.7617, 0.6847, 0.1562], ["O", 0.1791, 0.2862, 0.4465], ["Mg", 0.7865, 0.425, 0.2978], ["Mg", 0.6118, 0.6005, 0.1771], ["O", 0.1071, 0.7365, 0.4053], ["Hf", 0.8805, 0.586, 0.0586], ["O", 0.8722, 0.9843, 0.4574], ["O", 0.3059, 0.585, 0.2365], ["Mg", 0.1255, 0.1816, 0.5856], ["Mg", 0.7393, 0.5106, 0.8113], ["Mg", 0.7, 0.2658, 0.8097], ["O", 0.9353, 0.9026, 0.8085], ["O", 0.2433, 0.9153, 0.8812], ["O", 0.4381, 0.7369, 0.6636], ["O", 0.2603, 0.5983, 0.7291], ["O", 0.5891, 0.975, 0.7749], ["O", 0.0091, 0.9496, 0.044], ["O", 0.217, 0.8394, 0.6505], ["Mg", 0.6423, 0.0172, 0.1008], ["O", 0.4905, 0.2898, 0.0891], ["O", 0.8237, 0.6343, 0.8987], ["O", 0.7031, 0.9254, 0.2546], ["O", 0.3711, 0.3719, 0.3394], ["O", 0.8948, 0.05, 0.2102], ["Mg", 0.2556, 0.7294, 0.3146], ["Hf", 0.4255, 0.5431, 0.658], ["O", 0.4808, 0.9334, 0.5367], ["O", 0.2791, 0.8127, 0.1315], ["O", 0.557, 0.2119, 0.7273], ["Mg", 0.2387, 0.271, 0.2806], ["Hf", 0.7696, 0.0749, 0.33], ["O", 0.5322, 0.697, 0.3039], ["O", 0.3378, 0.8678, 0.3817], ["Mg", 0.0125, 0.3224, 0.3854], ["Mg", 0.7452, 0.9006, 0.5578], ["Mg", 0.2943, 0.9657, 0.5323], ["Hf", 0.3331, 0.6378, 0.0704], ["Hf", 0.1402, 0.6781, 0.5846], ["Mg", 0.3569, 0.2608, 0.4873], ["O", 0.7854, 0.5785, 0.3935], ["O", 0.5223, 0.5587, 0.5019], ["O", 0.1196, 0.9835, 0.2787], ["O", 0.4994, 0.5732, 0.0554], ["Hf", 0.5299, 0.0887, 0.6004], ["O", 0.7441, 0.8284, 0.7247], ["O", 0.3614, 0.1496, 0.2516], ["Mg", 0.2199, 0.0887, 0.8838], ["Hf", 0.7658, 0.9792, 0.8378], ["O", 0.9944, 0.218, 0.9978], ["O", 0.518, 0.2026, 0.4483], ["O", 0.2929, 0.4753, 0.9929], ["Hf", 0.1522, 0.513, 0.8776], ["Hf", 0.696, 0.567, 0.5496], ["O", 0.0808, 0.2518, 0.2253], ["Hf", 0.4764, 0.4232, 0.966], ["Mg", 0.2915, 0.9779, 0.2406], ["O", 0.9042, 0.7977, 0.3145], ["Hf", 0.3027, 0.7685, 0.7945], ["O", 0.6972, 0.0802, 0.5282], ["O", 0.6592, 0.7629, 0.4978], ["O", 0.0289, 0.4921, 0.0052], ["O", 0.2029, 0.6851, 0.9405], ["O", 0.1179, 0.0161, 0.5265], ["Mg", 0.5245, 0.1007, 0.8816], ["O", 0.225, 0.0725, 0.0672], ["Mg", 0.5747, 0.7737, 0.7673], ["O", 0.0457, 0.6212, 0.756], ["Mg", 0.7211, 0.7494, 0.3275], ["Hf", 0.8727, 0.8642, 0.1396], ["O", 0.6009, 0.4344, 0.2694], ["Mg", 0.2304, 0.4571, 0.4759], ["Mg", 0.9691, 0.4602, 0.6645], ["O", 0.4283, 0.4272, 0.8001], ["O", 0.6034, 0.5867, 0.7215], ["Mg", 0.3729, 0.9016, 0.0016], ["O", 0.0728, 0.5223, 0.5256], ["Hf", 0.4727, 0.7658, 0.4675], ["Hf", 0.0601, 0.0931, 0.1344], ["O", 0.9932, 0.7992, 0.5948], ["Hf", 0.024, 0.9038, 0.4158], ["O", 0.3434, 0.3911, 0.5959], ["Hf", 0.9002, 0.7329, 0.7518], ["O", 0.8269, 0.1377, 0.7416], ["O", 0.9728, 0.2802, 0.582], ["O", 0.8526, 0.3679, 0.7922], ["O", 0.8355, 0.5897, 0.6572], ["Mg", 0.4494, 0.5305, 0.3422], ["O", 0.6456, 0.3945, 0.9193], ["O", 0.0961, 0.3727, 0.7828], ["Mg", 0.072, 0.9482, 0.6947], ["O", 0.9672, 0.4667, 0.2789], ["O", 0.6893, 0.1389, 0.9459], ["O", 0.4369, 0.7644, 0.9105], ["O", 0.6598, 0.1723, 0.2122], ["Mg", 0.9865, 0.3612, 0.1253], ["O", 0.3445, 0.1275, 0.6128], ["O", 0.7558, 0.9118, 0.0065], ["Hf", 0.8056, 0.2315, 0.5648], ["O", 0.7209, 0.3814, 0.5791], ["O", 0.8121, 0.4117, 0.1147], ["Hf", 0.5127, 0.2694, 0.2774], ["O", 0.8342, 0.2518, 0.3823], ["O", 0.0986, 0.1181, 0.7593], ["O", 0.3073, 0.6323, 0.4885], ["Mg", 0.3868, 0.2726, 0.7338], ["O", 0.4829, 0.0181, 0.0444], ["Mg", 0.1259, 0.8251, 0.0203], ["Mg", 0.3776, 0.1566, 0.0684], ["O", 0.3656, 0.184, 0.8888]]}, "run_times": ["r²SCAN and HSE06 on the channel's crystal in our DFT code (8 atoms): 40 s on 16 vCPUs (AMD EPYC).", "melt, quench and vibrations of the glass with PET-MAD, 6 runs (113 atoms): 3,678 to 3,972 s each on 4 vCPUs (AMD EPYC).", "r²SCAN relaxation of the glass in our DFT code, 6 runs (113 atoms): 161 to 482 s each on 16 vCPUs (AMD EPYC, Intel Xeon).", "levels of the glass in our DFT code, once with HSE06 and twice with dielectric-dependent PBE0, 6 runs (113 atoms): 420 to 601 s each on 16 vCPUs (AMD EPYC).", "melt and quench of the insulator on the channel with PET-MAD, 10 runs (236 atoms): 1,159 to 1,449 s each on 16 vCPUs (AMD EPYC).", "r²SCAN relaxation of the stack in our DFT code, 10 runs (236 atoms): 202 to 686 s each on 16 vCPUs (AMD EPYC, Intel Xeon)."]}